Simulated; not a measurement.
{"formula": "Rh3PtGe2", "space_group": "Pmc2_1", "property": "plasma frequency and Fermi velocity", "method": {"name": "r²SCAN", "program": "The DFT code and BoltzTraP2 26.3.1", "known_error": "In our tests on 28 metals, its plasma frequencies missed the measured ones by 13% in the median and were mostly too high, most of all in the magnets Fe and FeSn, at 1.7 and 2.6 times the measured."}, "notes": ["BoltzTraP2 interpolated the bands from 220 irreducible k-points. The sums over the Fermi surface are at 300 K, without spin–orbit coupling. The plasma frequency is Drude's, unscreened. All electrons are taken to have one mean free path λ, which isn't calculated. Correlations that make electrons heavier are left out."], "values": {"plasma_frequency_eV": 2.85, "rms_fermi_velocity_1e5_m_per_s": 2.55, "resistivity_times_mean_free_path_1e-16_ohm_m2": 17.2, "lowest_plasma_frequency_eV": 2.64, "highest_plasma_frequency_eV": 3.23, "resistivity_times_mean_free_path_along_best_axis_1e-16_ohm_m2": 14.5, "resistivity_times_mean_free_path_along_worst_axis_1e-16_ohm_m2": 19.2}, "structure": {"cell": {"a": 4.043, "b": 7.604, "c": 5.559}, "sites": [["Rh", "2a", 0, 0.0483, 0], ["Rh", "2a", 0, 0.3242, 0.3692], ["Rh", "2b", 0.5, 0.1799, 0.6883], ["Pt", "2b", 0.5, 0.4466, 0.0591], ["Ge", "2a", 0, 0.3469, 0.8101], ["Ge", "2b", 0.5, 0.1389, 0.2536]], "relaxed_in": "r²SCAN", "starting_structure": "a calculated one from the Alexandria database"}, "ground_state": {"method": "r²SCAN", "program": "dft", "energy_above_hull_meV_per_atom": 39, "magnetic_order": "none"}, "notes_on_the_results": {"notes": ["The plasma frequency is 3.23 eV along b, 2.64 along c and 2.64 along a, with a root mean square of 2.85. On their own k-mesh, these sums have 0.68 states per eV and atom at the Fermi level.", "The resistivity times λ is 14.5 × 10⁻¹⁶ Ω m² along b, 18.7 along c and 19.2 along a, with a harmonic mean of 17.2."]}, "run_times": {"this_property": ["r²SCAN single point with band energies, 3 runs (12 atoms, 280 k-points): from 15 s (bands at 84 k-points) to 30 s (bands at 320 k-points) on 16 vCPUs (AMD EPYC), summing to 68 s.", "BoltzTraP2, band interpolation and Boltzmann transport, 2 runs (12 atoms, 7 bands): 4 s (84 irreducible k-points) and 4 s (220 irreducible k-points) on 4 vCPUs (AMD EPYC).", "Together these used 19 vCPU-minutes."]}}